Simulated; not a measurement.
{"formula": "CaCo2Ge2", "space_group": "I4/mmm", "property": "band gap", "method": {"name": "HSE06, without phonons or spin–orbit coupling", "program": "dft", "known_error": "In our tests HSE06 closed several narrow gaps, of up to 0.3 eV, and an optical one of 0.75 eV. A zero can also be false where the real crystal has a lower symmetry."}, "caution": "Some of these results are doubtful; see the notes after them.", "structure": {"cell": {"a": 3.946, "c": 10.278}, "sites": [["Ca", "2a", 0, 0, 0], ["Co", "4d", 0, 0.5, 0.25], ["Ge", "4e", 0, 0, 0.368]], "relaxed_in": "r²SCAN", "starting_structure": "a calculated one from the Materials Project"}, "values": {"band_gap_eV": 0.0, "sizes_of_the_largest_moments_within_atomic_spheres_μB": {"Co": 1.65}}, "ground_state": {"method": "r²SCAN", "program": "dft", "energy_above_hull_meV_per_atom": 0, "band_gap_eV": 0.0, "magnetic_order": "antiferromagnetic", "kind_of_order_is_decided_in_this_method": false}, "notes_on_the_results": {"notes": ["The moments change markedly in HSE06: one on Co is 1.65 μB, against 0.55 μB in r²SCAN.", "The remaining notes are on the crystal's structure and ground state.", "The magnetic order is undecided, since the lowest states are too close to rank with confidence. DFT often gives a metal weak moments that the real one lacks, so this one's may not be real."]}, "run_times": {"this_property": ["HSE06 single point with band energies (10 atoms, 147 k-points, bands at 6 k-points, spin-polarised): 20 min on 16 vCPUs (AMD EPYC).", "HSE06 single point, with its SCF unconverged, 2 runs (10 atoms, 147 k-points, spin-polarised): 96 s to 2.3 min each on 16 vCPUs.", "Together these used 6.3 vCPU-hours."]}}